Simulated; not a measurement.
{"material": "ZnO with Be on 8.33% of the cation sites, as a (0001) film at +1% biaxial strain", "wanted": "its permittivity, stiffness and piezoelectric constants", "series": ["ZnO with 4 Be on cation sites, in a cell of 48 formula units, as a film: the strain changes", "ZnO with 4 X on cation sites, in a cell of 48 formula units, as a film at +1% strain: the element X changes", "ZnO with n Be on cation sites, in a cell of 48 formula units, as a film at +1% strain: the number n changes"], "method": "Plane-wave PAW DFT in our DFT code, at 0 K, in a neutral periodic cell of 48 formula units, Zn44Be4O48, with a smooth cutoff centred at 570 eV (510 in HSE06). Structures were searched with the learned potential PET-MAD, and relaxed on the forces of r²SCAN+rVV10. The cations are in one fixed quasi-random arrangement. The film is a bulk cell with no surfaces, whose plane is held at this strain from the same composition's stress-free wurtzite phase (positive is tensile). Its height is free. Values in r²SCAN, PBEsol and LDA are each relaxed again in that functional, on its own lattice. Gaps are between the last filled and the first empty level on four k-points that include Γ, after a search for lower electronic states, and HSE06's are on the r²SCAN+rVV10 structures. Optical permittivities and Born charges are by perturbation theory, on k-points that our DFT code refines. The ions' harmonic response, the stiffness and the Berry phases are by finite differences on a shifted 2×2×2 k-mesh.", "definitions": "Permittivities are relative and at fixed strain, stiffnesses are at fixed field, and piezoelectric constants are the proper ones. All are those of one domain, with no part from moving walls, hopping defects or a change of phase. Axis 3 is c, from a cation to the anion that it bonds along c, and the tensors are averaged about it. d33f = e33/C33 and e31f = e31 − e33·C13/C33 are a clamped film's, kt² = e33²/(e33² + ε₀·ε33·C33), and the sound speed is the longitudinal one at open circuit. Stiffnesses are the slopes of the stress in the strained state, and C13 is that of σ3. The effective polar frequency is that at which one vibration with all the Born charges' strength would give the ions' part of the permittivity. The shifts are means along axis 3, for a field or a strain along it, and linearity is tested only there. Coordinations are Hoppe's effective ones.", "known_errors": ["Mean errors of r²SCAN+rVV10 against measurements at room temperature, with marks that were set beforehand: undoped wurtzites' stiffness, 5% on 15 values (mark 10%); undoped wurtzites' piezoelectric constants, 17% on 6 values (mark 20%); undoped wurtzites' static permittivity, 8% on 5 values (mark 15%); d33 in wurtzite alloys other than AlScN, 57% on 4 values (mark 30%), which misses; their gain in d33, 37% on 6 changes with doping (mark 50%); wurtzites' optical permittivity, 12% on 11 values (mark 10%) and 37% on 5 changes with doping (mark 50%), which misses.", "For ZnO and its alloys alone, the sizes were off by these amounts: static permittivity +12 to +18% (2 values); constants e +9 to +43% (3 values); constants d +71 to +122% (2 values); stiffness −19 to +14% (5 values); optical permittivity +13 to +20% (7 values).", "Most alloys' measured values are films' or resonators', and laboratories differ by up to about half, so that error may not all be the method's. Strained films, GaN's piezoelectric constants and hosts other than AlN, GaN and ZnO weren't checked against measurements.", "Against denser k-meshes, in three alloys, the semilocal permittivities, stiffnesses and e33 moved by 0.2% at most, and the shears' e by under 2%.", "In 8 polar cells VASP, along our DFT code's patterns of shifts, differed on average by 12.6% in the ions' part of ε33, 1.2% in e33 and 0.3% in C33.", "In 12 nitride alloys, the standard deviation between two or three quasi-random arrangements was 0 to 8% in e33, 1 to 12% in d33f and 0 to 5% in ε33."], "phases": {"wurtzite": {"static_permittivity_33": {"r²SCAN+rVV10": 9.69, "r²SCAN": 9.82, "PBEsol": 10.76, "LDA": 10.05}, "static_permittivity_11": {"r²SCAN+rVV10": 8.82, "r²SCAN": 8.95, "PBEsol": 9.87, "LDA": 9.25}, "optical_permittivity_33": {"r²SCAN+rVV10": 4.23, "r²SCAN": 4.2, "PBEsol": 4.9, "LDA": 4.74}, "optical_permittivity_11": {"r²SCAN+rVV10": 4.2, "r²SCAN": 4.16, "PBEsol": 4.86, "LDA": 4.69}, "e33_C_per_m2": {"r²SCAN+rVV10": 1.43, "r²SCAN": 1.36, "PBEsol": 1.34, "LDA": 1.41}, "e31_C_per_m2": {"r²SCAN+rVV10": -0.58, "r²SCAN": -0.54, "PBEsol": -0.54, "LDA": -0.59}, "e15_C_per_m2": {"r²SCAN+rVV10": -0.47, "r²SCAN": -0.44, "PBEsol": -0.44, "LDA": -0.48}, "d33f_pm_per_V": {"r²SCAN+rVV10": 6.66, "r²SCAN": 6.4, "PBEsol": 6.4, "LDA": 6.13}, "e31f_C_per_m2": {"r²SCAN+rVV10": -1.33, "r²SCAN": -1.23, "PBEsol": -1.22, "LDA": -1.31}, "thickness_coupling_kt2_percent": {"r²SCAN+rVV10": 10.0, "r²SCAN": 9.1, "PBEsol": 8.3, "LDA": 8.8}, "C33_GPa": {"r²SCAN+rVV10": 215, "r²SCAN": 213, "PBEsol": 209, "LDA": 230}, "C11_GPa": {"r²SCAN+rVV10": 217, "r²SCAN": 215, "PBEsol": 208, "LDA": 227}, "C12_GPa": {"r²SCAN+rVV10": 127, "r²SCAN": 122, "PBEsol": 118, "LDA": 132}, "C13_GPa": {"r²SCAN+rVV10": 114, "r²SCAN": 109, "PBEsol": 106, "LDA": 118}, "C44_GPa": {"r²SCAN+rVV10": 43, "r²SCAN": 45, "PBEsol": 42, "LDA": 44}, "sound_speed_along_c_km_per_s": {"r²SCAN+rVV10": 6.51, "r²SCAN": 6.49, "PBEsol": 6.38, "LDA": 6.59}, "gap_eV": {"r²SCAN+rVV10": 1.47, "r²SCAN": 1.52, "PBEsol": 0.98, "LDA": 1.08, "HSE06": 2.81}, "lattice_constants_A": {"r²SCAN+rVV10": [3.21, 5.071], "r²SCAN": [3.22, 5.086], "PBEsol": [3.214, 5.089], "LDA": [3.173, 5.031]}, "what_explains_them_in_r²SCAN+rVV10": {"c_over_a": 1.58, "mean_u": 0.3846, "least_and_most_buckling_of_a_column_A": [0.55, 0.73], "volume_per_cation_site_A3": 22.63, "density_g_per_cm3": 5.628, "by_element": {"Zn": {"coordination": 4.0, "bond_A": 1.971, "bader_charge_e": 1.29, "born_charge_11_33_e": [2.08, 2.12], "shift_against_O_pm_per_MV_per_cm": 0.33, "shift_against_O_pm_per_percent_of_strain": 1.48}, "Be": {"coordination": 4.0, "bond_A": 1.696, "bader_charge_e": 1.77, "born_charge_11_33_e": [1.98, 1.98], "shift_against_O_pm_per_MV_per_cm": 0.23, "shift_against_O_pm_per_percent_of_strain": 0.3}, "O": {"coordination": 3.8, "bond_A": 1.928, "bader_charge_e": -1.33, "born_charge_11_33_e": [-2.07, -2.11]}}, "mean_stress_in_the_plane_GPa": 2.3, "effective_polar_frequency_11_33_per_cm": [414, 388], "ions'_part_of_the_permittivity_33": {"linear": 5.46, "between fields of ±1 MV/cm": 5.46}, "with_the_ions_clamped": {"e33_C_per_m2": -0.64, "C33_GPa": 310}, "ions'_part_of_e33_C_per_m2": {"linear": 2.07, "between strains of ±0.5%": 2.07}}}}, "changes": {"from": "ZnO with Be on 8.33% of the cation sites, as a (0001) film at 0% biaxial strain", "the wurtzite phase's static permittivity along c": {"r²SCAN+rVV10": 0.25, "r²SCAN": 0.24, "PBEsol": 0.24, "LDA": 0.24, "methods_agree_on_the_sign": "yes"}, "the wurtzite phase's e33, in C/m²": {"r²SCAN+rVV10": 0.15, "r²SCAN": 0.14, "PBEsol": 0.14, "LDA": 0.14, "methods_agree_on_the_sign": "yes"}, "the wurtzite phase's d33 with its plane clamped, in pm/V": {"r²SCAN+rVV10": 1.18, "r²SCAN": 1.15, "PBEsol": 1.11, "LDA": 1.04, "methods_agree_on_the_sign": "yes"}, "the wurtzite phase's thickness coupling kt², in %": {"r²SCAN+rVV10": 2.2, "r²SCAN": 2.1, "PBEsol": 1.9, "LDA": 1.9, "methods_agree_on_the_sign": "yes"}, "the wurtzite phase's C33, in GPa": {"r²SCAN+rVV10": -20, "r²SCAN": -19, "PBEsol": -18, "LDA": -20, "methods_agree_on_the_sign": "yes"}}, "r²SCAN+rVV10_structure_of_the_wurtzite_phase": {"cell_A": [[9.63, 0.0, 0.0], [0.0, 11.12, 0.0], [0.0, 0.0, 10.142]], "fractional_positions": {"Zn": "0.0008 0.9969 0.0006; 0.1688 0.2508 0.0017; 0.9983 0.1665 0.2478; 0.1730 0.4181 0.2589; 0.0065 0.9990 0.4993; 0.1750 0.2478 0.4974; 0.0000 0.1658 0.7511; 0.1759 0.4178 0.7408; 0.0014 0.4988 0.0003; 0.1703 0.7506 0.0015; 0.9957 0.6685 0.2484; 0.1719 0.9184 0.2590; 0.0089 0.5013 0.4997; 0.1768 0.7487 0.4996; 0.9994 0.6684 0.7524; 0.1735 0.9170 0.7429; 0.3345 0.0009 0.9982; 0.4978 0.2584 0.9932; 0.3391 0.1636 0.2555; 0.5001 0.4249 0.2542; 0.4919 0.2546 0.5039; 0.3380 0.1680 0.7431; 0.3354 0.4985 0.9909; 0.5011 0.7490 0.0087; 0.3388 0.6609 0.2571; 0.4997 0.9117 0.2566; 0.4962 0.7475 0.4920; 0.3392 0.6562 0.7436; 0.4965 0.9152 0.7445; 0.6640 0.0007 0.9994; 0.8326 0.2521 0.0001; 0.6641 0.1694 0.2493; 0.8279 0.4261 0.2510; 0.6579 0.0022 0.4994; 0.8337 0.2526 0.4993; 0.6617 0.1740 0.7488; 0.8260 0.4200 0.7486; 0.6580 0.5012 0.0013; 0.8275 0.7469 0.0074; 0.8283 0.9105 0.2511; 0.6552 0.5020 0.4991; 0.8287 0.7471 0.4945; 0.6616 0.6595 0.7483; 0.8297 0.9143 0.7491", "Be": "0.3356 0.9991 0.5045; 0.4989 0.4175 0.7439; 0.3396 0.4952 0.5074; 0.6644 0.6661 0.2548", "O": "0.9993 0.9947 0.1968; 0.1708 0.2497 0.1975; 0.0025 0.1686 0.4419; 0.1919 0.4239 0.4556; 0.9996 0.9972 0.6931; 0.1667 0.2485 0.6904; 0.0001 0.1660 0.9464; 0.1666 0.4161 0.9356; 0.0040 0.4989 0.1959; 0.1713 0.7498 0.1983; 0.0041 0.6707 0.4423; 0.1908 0.9242 0.4539; 0.9999 0.4997 0.6939; 0.1710 0.7460 0.6935; 0.9989 0.6688 0.9478; 0.1685 0.9168 0.9377; 0.3373 0.9980 0.1902; 0.4990 0.2581 0.1894; 0.3372 0.1442 0.4506; 0.4774 0.4242 0.4462; 0.3363 0.0031 0.6693; 0.4989 0.2728 0.6980; 0.3344 0.1669 0.9374; 0.4990 0.4203 0.9118; 0.3336 0.4997 0.1828; 0.5185 0.7394 0.2052; 0.3348 0.6402 0.4529; 0.4779 0.9231 0.4510; 0.3549 0.4883 0.6763; 0.5009 0.7488 0.6848; 0.3361 0.6674 0.9387; 0.4991 0.9136 0.9393; 0.6636 0.0003 0.1949; 0.8316 0.2561 0.1949; 0.6612 0.1722 0.4440; 0.8318 0.4232 0.4460; 0.6641 0.0046 0.6935; 0.8337 0.2515 0.6931; 0.6646 0.1685 0.9433; 0.8288 0.4204 0.9443; 0.6627 0.5221 0.1982; 0.8101 0.7376 0.2030; 0.6632 0.6660 0.4199; 0.8311 0.9191 0.4454; 0.6439 0.4890 0.6936; 0.8285 0.7454 0.6889; 0.6639 0.6665 0.9395; 0.8316 0.9139 0.9449"}}, "run_times": ["one phase's search with PET-MAD, and its r²SCAN+rVV10 relaxations in our DFT code, 2 runs (96 atoms): 80 to 109 s each on 8 vCPUs (AMD EPYC).", "one phase's r²SCAN+rVV10 relaxations in our DFT code as a clamped film, with starts and steps from PET-MAD (96 atoms): 137 s on 8 vCPUs (Intel Xeon).", "r²SCAN+rVV10 relaxations and responses to fields and strains, for 1 phase, in our DFT code (96 atoms): 99 s on one H100.", "the phases relaxed again in r²SCAN, in our DFT code, with steps from PET-MAD (96 atoms): 119 s on 8 vCPUs (AMD EPYC).", "r²SCAN relaxations and responses to fields and strains, for 1 phase, in our DFT code (96 atoms): 67 s on one H100.", "the phases relaxed again in PBEsol, in our DFT code, with steps from PET-MAD (96 atoms): 68 s on 8 vCPUs (Intel Xeon).", "PBEsol relaxations and responses to fields and strains, for 1 phase, in our DFT code (96 atoms): 62 s on one H100.", "the phases relaxed again in LDA, in our DFT code, with steps from PET-MAD (96 atoms): 92 s on 8 vCPUs (AMD EPYC).", "LDA relaxations and responses to fields and strains, for 1 phase, in our DFT code (96 atoms): 58 s on one H100.", "HSE06 single points in our DFT code, with a search for lower electronic states (96 atoms): 12 s on one H100."]}